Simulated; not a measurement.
{"series": "XPS lines: Cl, at the dangling bond that H102 leaves in a stack of HfO₂/SiO₂ on Si(001), and in stacks of the same bonding, by the channel's share of Ge", "what_changes": "the channel's share of Ge. The atom with the hole differs too, as each member says", "about": "These values are gathered from the members' own records, and the series may have further members that aren't given here. A pair of members is compared in the methods that have both. The methods disagree on it if two put it in opposite orders, each by more than any stated margin, and it's otherwise too close to tell if one is within that margin. Signs are counted likewise. A percentage is null where the mean size is within the margin. Agreement between methods doesn't show that they're right.", "quantities": [{"quantity": "the added atom's Cl 2p₃/₂ binding energy from the valence edge of the first layer, in eV, with the defect in charge 0", "methods_and_checks": [{"for": ["0%: a dangling bond on Si, backed by two Si and one O, with Cl (built at H102), 0.2 Å into the Si from interface 1: Cl290, added, with bonds to one Si"], "about": "XPS binding energies by ΔSCF in VASP 6.6.1, with plane waves to 420 eV and PAW potentials, in the screened hybrid HSE06, the meta-GGA r²SCAN and the GGA PBEsol, each self-consistent. A binding energy is the total energy with one core electron taken from one atom, less the ground state's, with the atoms held. The valence electrons relax about the hole. The hole is spherical and has no spin, and the other core electrons are frozen, so there are no multiplets, spin–orbit splittings, satellites or widths. The structures were relaxed beforehand in our DFT code's HSE06. The runs have the one k-point (¼, ¼, ¼). The electron leaves the cell, and the hole's periodic images are removed by this study's own solution of Komsa and Pasquarello's model, with the layers' calculated optical permittivities. That leaves a lone hole at its nearest interface, with the thick layer on each side going on for ever, and with any layer of under 8.5 Å between them as it is. No layer has free carriers. The defect has the lowest form that a search found near its site, from starts that were built by rule or proposed by learned potentials. It's named as it was built, and its bonds show what it became. Only a few of the added and near atoms have a hole. Most near ones were picked for a bond to an added atom or for the largest change of their potential in our DFT code, so they aren't typical. Each charge has the spin that a search for lower electronic states found in our DFT code, and keeps it with the hole. Of the charges that stayed at the defect, those given are up to three that HSE06 has lowest as the Fermi level crosses the gap of Si, with the one at its top, and the neutral one of a bare O vacancy. None under −4 was tried, and those over +4 only for some impurities and added protons. The defect's own images are removed by that model too, with static permittivities, and its cell is lined up with the clean stack at the far atoms. Each binding energy is calculated as a difference from the same line in a gas, and put on an absolute scale by the measured Cl 2p₃/₂ at 207.22 eV in HCl (as given in Jolly, Lawrence Berkeley Laboratory report LBL-2565, 1974, on an old scale that is probably about 0.2 eV low). A shift uses no measured value. The valence edge of Si is its bulk's, at the layer's middle in the clean stack, in each functional's own bands, and a crystal's includes spin–orbit coupling. Its distance from this cell's last filled level is our DFT code's, with r²SCAN's for PBEsol. A measurement from the Fermi level is higher by that level's height over the edge. Against measurements, this study's HSE06 values (r²SCAN's at metals) were off on average by 0.32 eV (28.4%) in 55 shifts of atoms at interfaces or defects (with the right sign in 50 of the 51 of 0.3 eV or more), 0.33 eV (12.1%) in 16 shifts between layers (with the right sign in 16 of the 16 of 0.3 eV or more) and 0.42 eV (42% of a typical shift of 1 eV) in 38 lines counted from another element's or from a metal's Fermi level. Our marks are 25% with nine right signs in ten for each of the first two groups, and 0.5 eV for the third. By those, the first misses. Without GeO₂'s values, whose miss led us to change Ge's PAW file, the first group was 0.29 eV (26.6%) off, and the first misses. 49 more measured values have no calculated one. A measured peak's assignment to a bonding is itself often inferred, and some were measured on another shell, as Ga's and Ge's 3d. As a test of the frozen core, HSE06's shifts between gas molecules were set against all-electron ΔSCF in PySCF: Cl 2p was, on average over 2 shifts, 0.04 eV (4%) too large. Each value is one atom's, in one small model, and atoms of one bonding differ by a few tenths of an eV in a glass. The core is frozen but for the hole."}, {"for": ["50%: a dangling bond on Si, backed by one Ge, one O and one Si, with Cl (built at H102), 0.2 Å into the Si₀.₅Ge₀.₅ from interface 1: Cl290, added, with bonds to one Si"], "about": "XPS binding energies by ΔSCF in VASP 6.6.1, with plane waves to 420 eV and PAW potentials, in the screened hybrid HSE06, the meta-GGA r²SCAN and the GGA PBEsol, each self-consistent. A binding energy is the total energy with one core electron taken from one atom, less the ground state's, with the atoms held. The valence electrons relax about the hole. The hole is spherical and has no spin, and the other core electrons are frozen, so there are no multiplets, spin–orbit splittings, satellites or widths. The structures were relaxed beforehand in our DFT code's HSE06. The runs have the one k-point (¼, ¼, ¼). The electron leaves the cell, and the hole's periodic images are removed by this study's own solution of Komsa and Pasquarello's model, with the layers' calculated optical permittivities. That leaves a lone hole at its nearest interface, with the thick layer on each side going on for ever, and with any layer of under 8.5 Å between them as it is. No layer has free carriers. The defect has the lowest form that a search found near its site, from starts that were built by rule or proposed by learned potentials. It's named as it was built, and its bonds show what it became. Only a few of the added and near atoms have a hole. Most near ones were picked for a bond to an added atom or for the largest change of their potential in our DFT code, so they aren't typical. Each charge has the spin that a search for lower electronic states found in our DFT code, and keeps it with the hole. Of the charges that stayed at the defect, those given are up to three that HSE06 has lowest as the Fermi level crosses the gap of Si₀.₅Ge₀.₅, with the one at its top, and the neutral one of a bare O vacancy. None under −4 was tried, and those over +4 only for some impurities and added protons. The defect's own images are removed by that model too, with static permittivities, and its cell is lined up with the clean stack at the far atoms. Each binding energy is calculated as a difference from the same line in a gas, and put on an absolute scale by the measured Cl 2p₃/₂ at 207.22 eV in HCl (as given in Jolly, Lawrence Berkeley Laboratory report LBL-2565, 1974, on an old scale that is probably about 0.2 eV low). A shift uses no measured value. The valence edge of Si₀.₅Ge₀.₅ is its bulk's, at the layer's middle in the clean stack, in each functional's own bands, and a crystal's includes spin–orbit coupling. Its distance from this cell's last filled level is our DFT code's, with r²SCAN's for PBEsol. A measurement from the Fermi level is higher by that level's height over the edge. Against measurements, this study's HSE06 values (r²SCAN's at metals) were off on average by 0.32 eV (28.4%) in 55 shifts of atoms at interfaces or defects (with the right sign in 50 of the 51 of 0.3 eV or more), 0.33 eV (12.1%) in 16 shifts between layers (with the right sign in 16 of the 16 of 0.3 eV or more) and 0.42 eV (42% of a typical shift of 1 eV) in 38 lines counted from another element's or from a metal's Fermi level. Our marks are 25% with nine right signs in ten for each of the first two groups, and 0.5 eV for the third. By those, the first misses. Without GeO₂'s values, whose miss led us to change Ge's PAW file, the first group was 0.29 eV (26.6%) off, and the first misses. 49 more measured values have no calculated one. A measured peak's assignment to a bonding is itself often inferred, and some were measured on another shell, as Ga's and Ge's 3d. As a test of the frozen core, HSE06's shifts between gas molecules were set against all-electron ΔSCF in PySCF: Cl 2p was, on average over 2 shifts, 0.04 eV (4%) too large. Each value is one atom's, in one small model, and atoms of one bonding differ by a few tenths of an eV in a glass. The core is frozen but for the hole."}], "members": [{"member": "0%: a dangling bond on Si, backed by two Si and one O, with Cl (built at H102), 0.2 Å into the Si from interface 1: Cl290, added, with bonds to one Si", "HSE06": 198.45, "r²SCAN": 198.74, "PBEsol": 198.87}, {"member": "50%: a dangling bond on Si, backed by one Ge, one O and one Si, with Cl (built at H102), 0.2 Å into the Si₀.₅Ge₀.₅ from interface 1: Cl290, added, with bonds to one Si", "HSE06": 198.96, "r²SCAN": 199.22, "PBEsol": 199.31}], "agreement": {"margin": 0.1, "all methods": {"on_each_member's_sign": {"agree": 2, "disagree": 0}, "on_each_pair's_order": {"agree": 1, "disagree": 0}}, "r²SCAN against HSE06": {"on_each_member's_sign": {"agree": 2, "disagree": 0}, "on_each_pair's_order": {"agree": 1, "disagree": 0}, "mean_difference": 0.275, "mean_absolute_difference_as_percent_of_the_mean_size": 0.1, "mean_absolute_difference_in_changes_between_members_as_percent_of_their_mean_size": 5.9}, "PBEsol against HSE06": {"on_each_member's_sign": {"agree": 2, "disagree": 0}, "on_each_pair's_order": {"agree": 1, "disagree": 0}, "mean_difference": 0.385, "mean_absolute_difference_as_percent_of_the_mean_size": 0.2, "mean_absolute_difference_in_changes_between_members_as_percent_of_their_mean_size": 13.7}}}, {"quantity": "the change that the defect makes in an atom's O 1s binding energy, in eV, with the defect in charge 0", "methods_and_checks": [{"for": ["0%: a dangling bond on Si, backed by two Si and one O, with Cl (built at H102), 0.2 Å into the Si from interface 1: O97, 2.3 Å from the defect's centre, with bonds to two Si"], "about": "XPS binding energies by ΔSCF in VASP 6.6.1, with plane waves to 420 eV and PAW potentials, in the screened hybrid HSE06, the meta-GGA r²SCAN and the GGA PBEsol, each self-consistent. A binding energy is the total energy with one core electron taken from one atom, less the ground state's, with the atoms held. The valence electrons relax about the hole. The hole is spherical and has no spin, and the other core electrons are frozen, so there are no multiplets, spin–orbit splittings, satellites or widths. The structures were relaxed beforehand in our DFT code's HSE06. The runs have the one k-point (¼, ¼, ¼). The electron leaves the cell, and the hole's periodic images are removed by this study's own solution of Komsa and Pasquarello's model, with the layers' calculated optical permittivities. That leaves a lone hole at its nearest interface, with the thick layer on each side going on for ever, and with any layer of under 8.5 Å between them as it is. No layer has free carriers. The defect has the lowest form that a search found near its site, from starts that were built by rule or proposed by learned potentials. It's named as it was built, and its bonds show what it became. Only a few of the added and near atoms have a hole. Most near ones were picked for a bond to an added atom or for the largest change of their potential in our DFT code, so they aren't typical. Each charge has the spin that a search for lower electronic states found in our DFT code, and keeps it with the hole. Of the charges that stayed at the defect, those given are up to three that HSE06 has lowest as the Fermi level crosses the gap of Si, with the one at its top, and the neutral one of a bare O vacancy. None under −4 was tried, and those over +4 only for some impurities and added protons. The defect's own images are removed by that model too, with static permittivities, and its cell is lined up with the clean stack at the far atoms. Each binding energy is calculated as a difference from the same line in a gas, and put on an absolute scale by the measured O 1s at 539.9 eV in H₂O (as given in Huang, J. Chem. Theory Comput., 20, 7990, 2024). A shift uses no measured value. The valence edge of Si is its bulk's, at the layer's middle in the clean stack, in each functional's own bands, and a crystal's includes spin–orbit coupling. Its distance from this cell's last filled level is our DFT code's, with r²SCAN's for PBEsol. A measurement from the Fermi level is higher by that level's height over the edge. Against measurements, this study's HSE06 values (r²SCAN's at metals) were off on average by 0.32 eV (28.4%) in 55 shifts of atoms at interfaces or defects (with the right sign in 50 of the 51 of 0.3 eV or more), 0.33 eV (12.1%) in 16 shifts between layers (with the right sign in 16 of the 16 of 0.3 eV or more) and 0.42 eV (42% of a typical shift of 1 eV) in 38 lines counted from another element's or from a metal's Fermi level. Our marks are 25% with nine right signs in ten for each of the first two groups, and 0.5 eV for the third. By those, the first misses. Without GeO₂'s values, whose miss led us to change Ge's PAW file, the first group was 0.29 eV (26.6%) off, and the first misses. 49 more measured values have no calculated one. A measured peak's assignment to a bonding is itself often inferred, and some were measured on another shell, as Ga's and Ge's 3d. Of the shifts in the first two groups, O's 12 were 0.50 eV (32.1%) off. As a test of the frozen core, HSE06's shifts between gas molecules were set against all-electron ΔSCF in PySCF: O 1s was, on average over 15 shifts, 0.02 eV (1%) off. Each value is one atom's, in one small model, and atoms of one bonding differ by a few tenths of an eV in a glass. The core is frozen but for the hole."}, {"for": ["50%: a dangling bond on Si, backed by one Ge, one O and one Si, with Cl (built at H102), 0.2 Å into the Si₀.₅Ge₀.₅ from interface 1: O97, 2.3 Å from the defect's centre, with bonds to two Si"], "about": "XPS binding energies by ΔSCF in VASP 6.6.1, with plane waves to 420 eV and PAW potentials, in the screened hybrid HSE06, the meta-GGA r²SCAN and the GGA PBEsol, each self-consistent. A binding energy is the total energy with one core electron taken from one atom, less the ground state's, with the atoms held. The valence electrons relax about the hole. The hole is spherical and has no spin, and the other core electrons are frozen, so there are no multiplets, spin–orbit splittings, satellites or widths. The structures were relaxed beforehand in our DFT code's HSE06. The runs have the one k-point (¼, ¼, ¼). The electron leaves the cell, and the hole's periodic images are removed by this study's own solution of Komsa and Pasquarello's model, with the layers' calculated optical permittivities. That leaves a lone hole at its nearest interface, with the thick layer on each side going on for ever, and with any layer of under 8.5 Å between them as it is. No layer has free carriers. The defect has the lowest form that a search found near its site, from starts that were built by rule or proposed by learned potentials. It's named as it was built, and its bonds show what it became. Only a few of the added and near atoms have a hole. Most near ones were picked for a bond to an added atom or for the largest change of their potential in our DFT code, so they aren't typical. Each charge has the spin that a search for lower electronic states found in our DFT code, and keeps it with the hole. Of the charges that stayed at the defect, those given are up to three that HSE06 has lowest as the Fermi level crosses the gap of Si₀.₅Ge₀.₅, with the one at its top, and the neutral one of a bare O vacancy. None under −4 was tried, and those over +4 only for some impurities and added protons. The defect's own images are removed by that model too, with static permittivities, and its cell is lined up with the clean stack at the far atoms. Each binding energy is calculated as a difference from the same line in a gas, and put on an absolute scale by the measured O 1s at 539.9 eV in H₂O (as given in Huang, J. Chem. Theory Comput., 20, 7990, 2024). A shift uses no measured value. The valence edge of Si₀.₅Ge₀.₅ is its bulk's, at the layer's middle in the clean stack, in each functional's own bands, and a crystal's includes spin–orbit coupling. Its distance from this cell's last filled level is our DFT code's, with r²SCAN's for PBEsol. A measurement from the Fermi level is higher by that level's height over the edge. Against measurements, this study's HSE06 values (r²SCAN's at metals) were off on average by 0.32 eV (28.4%) in 55 shifts of atoms at interfaces or defects (with the right sign in 50 of the 51 of 0.3 eV or more), 0.33 eV (12.1%) in 16 shifts between layers (with the right sign in 16 of the 16 of 0.3 eV or more) and 0.42 eV (42% of a typical shift of 1 eV) in 38 lines counted from another element's or from a metal's Fermi level. Our marks are 25% with nine right signs in ten for each of the first two groups, and 0.5 eV for the third. By those, the first misses. Without GeO₂'s values, whose miss led us to change Ge's PAW file, the first group was 0.29 eV (26.6%) off, and the first misses. 49 more measured values have no calculated one. A measured peak's assignment to a bonding is itself often inferred, and some were measured on another shell, as Ga's and Ge's 3d. Of the shifts in the first two groups, O's 12 were 0.50 eV (32.1%) off. As a test of the frozen core, HSE06's shifts between gas molecules were set against all-electron ΔSCF in PySCF: O 1s was, on average over 15 shifts, 0.02 eV (1%) off. Each value is one atom's, in one small model, and atoms of one bonding differ by a few tenths of an eV in a glass. The core is frozen but for the hole."}], "members": [{"member": "0%: a dangling bond on Si, backed by two Si and one O, with Cl (built at H102), 0.2 Å into the Si from interface 1: O97, 2.3 Å from the defect's centre, with bonds to two Si", "HSE06": 0.18, "r²SCAN": 0.17, "PBEsol": 0.15}, {"member": "50%: a dangling bond on Si, backed by one Ge, one O and one Si, with Cl (built at H102), 0.2 Å into the Si₀.₅Ge₀.₅ from interface 1: O97, 2.3 Å from the defect's centre, with bonds to two Si", "HSE06": 0.16, "r²SCAN": 0.15, "PBEsol": 0.14}], "agreement": {"margin": 0.1, "all methods": {"on_each_member's_sign": {"agree": 2, "disagree": 0}, "on_each_pair's_order": {"agree": 0, "disagree": 0, "too_close_to_tell": 1}}, "r²SCAN against HSE06": {"on_each_member's_sign": {"agree": 2, "disagree": 0}, "on_each_pair's_order": {"agree": 0, "disagree": 0, "too_close_to_tell": 1}, "mean_difference": -0.01, "mean_absolute_difference_as_percent_of_the_mean_size": 5.9, "mean_absolute_difference_in_changes_between_members_as_percent_of_their_mean_size": null}, "PBEsol against HSE06": {"on_each_member's_sign": {"agree": 2, "disagree": 0}, "on_each_pair's_order": {"agree": 0, "disagree": 0, "too_close_to_tell": 1}, "mean_difference": -0.025, "mean_absolute_difference_as_percent_of_the_mean_size": 14.7, "mean_absolute_difference_in_changes_between_members_as_percent_of_their_mean_size": null}}}, {"quantity": "the change that the defect makes in an atom's Si 2p binding energy, in eV, with the defect in charge 0", "methods_and_checks": [{"for": ["0%: a dangling bond on Si, backed by two Si and one O, with Cl (built at H102), 0.2 Å into the Si from interface 1: Si91, bonded to the added Cl, with bonds to two Si, one Cl and one O"], "about": "XPS binding energies by ΔSCF in VASP 6.6.1, with plane waves to 420 eV and PAW potentials, in the screened hybrid HSE06, the meta-GGA r²SCAN and the GGA PBEsol, each self-consistent. A binding energy is the total energy with one core electron taken from one atom, less the ground state's, with the atoms held. The valence electrons relax about the hole. The hole is spherical and has no spin, and the other core electrons are frozen, so there are no multiplets, spin–orbit splittings, satellites or widths. The structures were relaxed beforehand in our DFT code's HSE06. The runs have the one k-point (¼, ¼, ¼). The electron leaves the cell, and the hole's periodic images are removed by this study's own solution of Komsa and Pasquarello's model, with the layers' calculated optical permittivities. That leaves a lone hole at its nearest interface, with the thick layer on each side going on for ever, and with any layer of under 8.5 Å between them as it is. No layer has free carriers. The defect has the lowest form that a search found near its site, from starts that were built by rule or proposed by learned potentials. It's named as it was built, and its bonds show what it became. Only a few of the added and near atoms have a hole. Most near ones were picked for a bond to an added atom or for the largest change of their potential in our DFT code, so they aren't typical. Each charge has the spin that a search for lower electronic states found in our DFT code, and keeps it with the hole. Of the charges that stayed at the defect, those given are up to three that HSE06 has lowest as the Fermi level crosses the gap of Si, with the one at its top, and the neutral one of a bare O vacancy. None under −4 was tried, and those over +4 only for some impurities and added protons. The defect's own images are removed by that model too, with static permittivities, and its cell is lined up with the clean stack at the far atoms. Each binding energy is calculated as a difference from the same line in a gas, and put on an absolute scale by the measured Si 2p at 107.3 eV in SiH₄ (as given in Ozaki, arXiv:1607.05544, 2016). A shift uses no measured value. The valence edge of Si is its bulk's, at the layer's middle in the clean stack, in each functional's own bands, and a crystal's includes spin–orbit coupling. Its distance from this cell's last filled level is our DFT code's, with r²SCAN's for PBEsol. A measurement from the Fermi level is higher by that level's height over the edge. Against measurements, this study's HSE06 values (r²SCAN's at metals) were off on average by 0.32 eV (28.4%) in 55 shifts of atoms at interfaces or defects (with the right sign in 50 of the 51 of 0.3 eV or more), 0.33 eV (12.1%) in 16 shifts between layers (with the right sign in 16 of the 16 of 0.3 eV or more) and 0.42 eV (42% of a typical shift of 1 eV) in 38 lines counted from another element's or from a metal's Fermi level. Our marks are 25% with nine right signs in ten for each of the first two groups, and 0.5 eV for the third. By those, the first misses. Without GeO₂'s values, whose miss led us to change Ge's PAW file, the first group was 0.29 eV (26.6%) off, and the first misses. 49 more measured values have no calculated one. A measured peak's assignment to a bonding is itself often inferred, and some were measured on another shell, as Ga's and Ge's 3d. Of the shifts in the first two groups, Si's 36 were 0.20 eV (10.8%) off. As a test of the frozen core, HSE06's shifts between gas molecules were set against all-electron ΔSCF in PySCF: Si 2p was, on average over 5 shifts, 0.26 eV (12%) too large. Each value is one atom's, in one small model, and atoms of one bonding differ by a few tenths of an eV in a glass. The core is frozen but for the hole."}, {"for": ["50%: a dangling bond on Si, backed by one Ge, one O and one Si, with Cl (built at H102), 0.2 Å into the Si₀.₅Ge₀.₅ from interface 1: Si91, bonded to the added Cl, with bonds to one Cl, one Ge, one O and one Si"], "about": "XPS binding energies by ΔSCF in VASP 6.6.1, with plane waves to 420 eV and PAW potentials, in the screened hybrid HSE06, the meta-GGA r²SCAN and the GGA PBEsol, each self-consistent. A binding energy is the total energy with one core electron taken from one atom, less the ground state's, with the atoms held. The valence electrons relax about the hole. The hole is spherical and has no spin, and the other core electrons are frozen, so there are no multiplets, spin–orbit splittings, satellites or widths. The structures were relaxed beforehand in our DFT code's HSE06. The runs have the one k-point (¼, ¼, ¼). The electron leaves the cell, and the hole's periodic images are removed by this study's own solution of Komsa and Pasquarello's model, with the layers' calculated optical permittivities. That leaves a lone hole at its nearest interface, with the thick layer on each side going on for ever, and with any layer of under 8.5 Å between them as it is. No layer has free carriers. The defect has the lowest form that a search found near its site, from starts that were built by rule or proposed by learned potentials. It's named as it was built, and its bonds show what it became. Only a few of the added and near atoms have a hole. Most near ones were picked for a bond to an added atom or for the largest change of their potential in our DFT code, so they aren't typical. Each charge has the spin that a search for lower electronic states found in our DFT code, and keeps it with the hole. Of the charges that stayed at the defect, those given are up to three that HSE06 has lowest as the Fermi level crosses the gap of Si₀.₅Ge₀.₅, with the one at its top, and the neutral one of a bare O vacancy. None under −4 was tried, and those over +4 only for some impurities and added protons. The defect's own images are removed by that model too, with static permittivities, and its cell is lined up with the clean stack at the far atoms. Each binding energy is calculated as a difference from the same line in a gas, and put on an absolute scale by the measured Si 2p at 107.3 eV in SiH₄ (as given in Ozaki, arXiv:1607.05544, 2016). A shift uses no measured value. The valence edge of Si₀.₅Ge₀.₅ is its bulk's, at the layer's middle in the clean stack, in each functional's own bands, and a crystal's includes spin–orbit coupling. Its distance from this cell's last filled level is our DFT code's, with r²SCAN's for PBEsol. A measurement from the Fermi level is higher by that level's height over the edge. Against measurements, this study's HSE06 values (r²SCAN's at metals) were off on average by 0.32 eV (28.4%) in 55 shifts of atoms at interfaces or defects (with the right sign in 50 of the 51 of 0.3 eV or more), 0.33 eV (12.1%) in 16 shifts between layers (with the right sign in 16 of the 16 of 0.3 eV or more) and 0.42 eV (42% of a typical shift of 1 eV) in 38 lines counted from another element's or from a metal's Fermi level. Our marks are 25% with nine right signs in ten for each of the first two groups, and 0.5 eV for the third. By those, the first misses. Without GeO₂'s values, whose miss led us to change Ge's PAW file, the first group was 0.29 eV (26.6%) off, and the first misses. 49 more measured values have no calculated one. A measured peak's assignment to a bonding is itself often inferred, and some were measured on another shell, as Ga's and Ge's 3d. Of the shifts in the first two groups, Si's 36 were 0.20 eV (10.8%) off. As a test of the frozen core, HSE06's shifts between gas molecules were set against all-electron ΔSCF in PySCF: Si 2p was, on average over 5 shifts, 0.26 eV (12%) too large. Each value is one atom's, in one small model, and atoms of one bonding differ by a few tenths of an eV in a glass. The core is frozen but for the hole."}], "members": [{"member": "0%: a dangling bond on Si, backed by two Si and one O, with Cl (built at H102), 0.2 Å into the Si from interface 1: Si91, bonded to the added Cl, with bonds to two Si, one Cl and one O", "HSE06": 0.74, "r²SCAN": 0.72, "PBEsol": 0.67}, {"member": "50%: a dangling bond on Si, backed by one Ge, one O and one Si, with Cl (built at H102), 0.2 Å into the Si₀.₅Ge₀.₅ from interface 1: Si91, bonded to the added Cl, with bonds to one Cl, one Ge, one O and one Si", "HSE06": 0.72, "r²SCAN": 0.69, "PBEsol": 0.64}], "agreement": {"margin": 0.1, "all methods": {"on_each_member's_sign": {"agree": 2, "disagree": 0}, "on_each_pair's_order": {"agree": 0, "disagree": 0, "too_close_to_tell": 1}}, "r²SCAN against HSE06": {"on_each_member's_sign": {"agree": 2, "disagree": 0}, "on_each_pair's_order": {"agree": 0, "disagree": 0, "too_close_to_tell": 1}, "mean_difference": -0.025, "mean_absolute_difference_as_percent_of_the_mean_size": 3.4, "mean_absolute_difference_in_changes_between_members_as_percent_of_their_mean_size": null}, "PBEsol against HSE06": {"on_each_member's_sign": {"agree": 2, "disagree": 0}, "on_each_pair's_order": {"agree": 0, "disagree": 0, "too_close_to_tell": 1}, "mean_difference": -0.075, "mean_absolute_difference_as_percent_of_the_mean_size": 10.3, "mean_absolute_difference_in_changes_between_members_as_percent_of_their_mean_size": null}}}]}